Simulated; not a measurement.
{"material": "amorphous Ga₀.₅Y₀.₅O₀.₉₁N₀.₃₉ on 4H-SiC", "family": "amorphous insulators on GaN and silicon carbide", "design": {"channel": "4H-SiC", "host": "Ga", "guest": "Y", "share": 0.5, "nitrogen": 0.3}, "what": "one periodic stack of amorphous Ga₀.₅Y₀.₅O₀.₉₁N₀.₃₉ and 4H-SiC(0001), with two interfaces", "formula": "Ga24Y24C120H24N22O51Si120", "method": "Quenched from the melt with the learned potential PET-MAD, and partly relaxed in r²SCAN with the channel's inner planes held. The barriers use this stack's line-up, HSE06 edges for the channel, and dielectric-dependent PBE0 edges for the vibrating glass. The channel is two mirrored halves, whose backs are capped with hydrogen and face each other across a gap.", "check_against_measurements": {"summary": "Barriers for holes were compared with 18 photoemission values from three groups, mostly of simple oxides on GaN. A change of insulator within one group's values was 0.63 eV off, against 1.03 eV for predicting no change, but among the metal oxides alone it was hardly better than predicting no change. Barriers for electrons failed the same check (1.6 eV off, no better than no change), and oxynitrides, the interface's own dipole and the other properties are unchecked.", "properties": {"barrier for holes": {"bar": "missed, with an error in a change of 0.63 eV, where 0.5 was allowed and predicting no change gives 1.03", "least_change_taken_as_resolved": "0.65 eV"}}, "failed": {"barrier for electrons": "an error in a change of 1.63 eV, against a bar of 0.50 and 1.60 for predicting no change"}}, "known_limit": "Against 12 measured cases on GaN and SiC, ten of this method's conduction edges were within about 0.8 eV, as often high as low. MgO's was about 3 eV too low, and that of an oxide of Al and Ti 1.5 eV too high. So a change in the barrier for electrons between insulators was no better than predicting none.", "caveats": ["By our own rule, a cell is partly crystallised if its cations' strongest Bragg peak is over half a perfect crystal's. Glassy ones have 0.15 to 0.4 of it, and some lie between.", "The hybrid's gaps of these glasses can miss those of real films by about 2 eV either way. Silica's is 9.9 eV against a measured 8.9 (Afanas'ev and Stesmans, 2000), and MgO's barriers on GaN are 2.3 eV for holes and 0.1 for electrons, against a measured 1.2 and 2.8 (Supardan and colleagues, 2019)."], "quench_ps": 13.8, "partly_crystallised": false, "strongest_bragg_peak_of_the_cations": 0.203, "barriers_ev": {"electrons": -0.255, "holes": 0.939}, "r2scan_gap_at_one_k_point_ev": 2.421, "largest_force_left_ev_angstrom": 0.588, "structure_from_learned_potential": {"lattice_angstrom": [[9.228, 5.328, 0.0], [-9.228, 5.328, 0.0], [0.0, 0.0, 46.929]], "sites_fractional": [["Si", 0.9952, 0.4939, 0.5834], ["Si", 0.1674, 0.845, 0.582], ["Si", 0.9934, 0.9982, 0.583], ["Si", 0.1688, 0.3379, 0.5855], ["Si", 0.3287, 0.6721, 0.5829], ["Si", 0.3279, 0.1671, 0.5848], ["Si", 0.5011, 0.5055, 0.5854], ["Si", 0.663, 0.8369, 0.5837], ["Si", 0.497, 0.0088, 0.5841], ["Si", 0.665, 0.337, 0.5866], ["Si", 0.8439, 0.6671, 0.5837], ["Si", 0.8303, 0.1649, 0.5845], ["C", 0.1611, 0.6689, 0.5709], ["C", 0.3346, 0.0074, 0.5694], ["C", 0.1634, 0.169, 0.5716], ["C", 0.3336, 0.505, 0.5714], ["C", 0.4967, 0.8385, 0.5711], ["C", 0.4976, 0.3359, 0.5725], ["C", 0.6709, 0.6699, 0.5723], ["C", 0.8287, 0.9997, 0.5699], ["C", 0.6658, 0.1713, 0.5715], ["C", 0.8312, 0.497, 0.5705], ["C", 0.9992, 0.8366, 0.569], ["C", 0.0007, 0.3315, 0.5709], ["Si", 0.1654, 0.6668, 0.5303], ["Si", 0.334, 0.0018, 0.5298], ["Si", 0.1662, 0.1674, 0.5307], ["Si", 0.3332, 0.5004, 0.5306], ["Si", 0.4996, 0.8346, 0.5303], ["Si", 0.4998, 0.3337, 0.5312], ["Si", 0.6676, 0.6671, 0.5309], ["Si", 0.8324, 0.9999, 0.5301], ["Si", 0.6664, 0.1679, 0.5309], ["Si", 0.8324, 0.4988, 0.5304], ["Si", 0.9995, 0.8337, 0.5296], ["Si", 0.0003, 0.3327, 0.5305], ["C", 0.1667, 0.5, 0.517], ["C", 0.3333, 0.8333, 0.517], ["C", 0.1667, 1.0, 0.517], ["C", 0.3333, 0.3333, 0.517], ["C", 0.5, 0.6667, 0.517], ["C", 0.5, 0.1667, 0.517], ["C", 0.6667, 0.5, 0.517], ["C", 0.8333, 0.8333, 0.517], ["C", 0.6667, 1.0, 0.517], ["C", 0.8333, 0.3333, 0.517], ["C", 0.0, 0.6667, 0.517], ["C", 0.0, 0.1667, 0.517], ["Si", 0.1667, 0.5, 0.4766], ["Si", 0.3333, 0.8333, 0.4766], ["Si", 0.1667, 1.0, 0.4766], ["Si", 0.3333, 0.3333, 0.4766], ["Si", 0.5, 0.6667, 0.4766], ["Si", 0.5, 0.1667, 0.4766], ["Si", 0.6667, 0.5, 0.4766], ["Si", 0.8333, 0.8333, 0.4766], ["Si", 0.6667, 1.0, 0.4766], ["Si", 0.8333, 0.3333, 0.4766], ["Si", 0.0, 0.6667, 0.4766], ["Si", 0.0, 0.1667, 0.4766], ["C", 0.1667, 0.6667, 0.4632], ["C", 0.3333, 0.0, 0.4632], ["C", 0.1667, 0.1667, 0.4632], ["C", 0.3333, 0.5, 0.4632], ["C", 0.5, 0.8333, 0.4632], ["C", 0.5, 0.3333, 0.4632], ["C", 0.6667, 0.6667, 0.4632], ["C", 0.8333, 0.0, 0.4632], ["C", 0.6667, 0.1667, 0.4632], ["C", 0.8333, 0.5, 0.4632], ["C", 0.0, 0.8333, 0.4632], ["C", 0.0, 0.3333, 0.4632], ["Si", 0.1667, 0.6667, 0.423], ["Si", 0.3333, 0.0, 0.423], ["Si", 0.1667, 0.1667, 0.423], ["Si", 0.3333, 0.5, 0.423], ["Si", 0.5, 0.8333, 0.423], ["Si", 0.5, 0.3333, 0.423], ["Si", 0.6667, 0.6667, 0.423], ["Si", 0.8333, 0.0, 0.423], ["Si", 0.6667, 0.1667, 0.423], ["Si", 0.8333, 0.5, 0.423], ["Si", 0.0, 0.8333, 0.423], ["Si", 0.0, 0.3333, 0.423], ["C", 1.0, 0.5, 0.4097], ["C", 0.1667, 0.8333, 0.4097], ["C", 0.0, 0.0, 0.4097], ["C", 0.1667, 0.3333, 0.4097], ["C", 0.3333, 0.6667, 0.4097], ["C", 0.3333, 0.1667, 0.4097], ["C", 0.5, 0.5, 0.4097], ["C", 0.6667, 0.8333, 0.4097], ["C", 0.5, 1.0, 0.4097], ["C", 0.6667, 0.3333, 0.4097], ["C", 0.8333, 0.6667, 0.4097], ["C", 0.8333, 0.1667, 0.4097], ["Si", 1.0, 0.5, 0.3693], ["Si", 0.1667, 0.8333, 0.3693], ["Si", 0.0, 0.0, 0.3693], ["Si", 0.1667, 0.3333, 0.3693], ["Si", 0.3333, 0.6667, 0.3693], ["Si", 0.3333, 0.1667, 0.3693], ["Si", 0.5, 0.5, 0.3693], ["Si", 0.6667, 0.8333, 0.3693], ["Si", 0.5, 1.0, 0.3693], ["Si", 0.6667, 0.3333, 0.3693], ["Si", 0.8333, 0.6667, 0.3693], ["Si", 0.8333, 0.1667, 0.3693], ["C", 0.1667, 0.6667, 0.3559], ["C", 0.3333, 0.0, 0.3559], ["C", 0.1667, 0.1667, 0.3559], ["C", 0.3333, 0.5, 0.3559], ["C", 0.5, 0.8333, 0.3559], ["C", 0.5, 0.3333, 0.3559], ["C", 0.6667, 0.6667, 0.3559], ["C", 0.8333, 0.0, 0.3559], ["C", 0.6667, 0.1667, 0.3559], ["C", 0.8333, 0.5, 0.3559], ["C", 0.0, 0.8333, 0.3559], ["C", 0.0, 0.3333, 0.3559], ["H", 0.1667, 0.6667, 0.3331], ["H", 0.3333, 0.0, 0.3331], ["H", 0.1667, 0.1667, 0.3331], ["H", 0.3333, 0.5, 0.3331], ["H", 0.5, 0.8333, 0.3331], ["H", 0.5, 0.3333, 0.3331], ["H", 0.6667, 0.6667, 0.3331], ["H", 0.8333, 0.0, 0.3331], ["H", 0.6667, 0.1667, 0.3331], ["H", 0.8333, 0.5, 0.3331], ["H", 0.0, 0.8333, 0.3331], ["H", 0.0, 0.3333, 0.3331], ["Si", 0.0013, 0.5055, 0.9988], ["Si", 0.1705, 0.8378, 0.0004], ["Si", 0.9971, 0.0008, 0.0018], ["Si", 0.1695, 0.3405, 0.0001], ["Si", 0.3353, 0.672, 0.9988], ["Si", 0.3376, 0.1721, 0.0006], ["Si", 0.501, 0.5035, 0.0004], ["Si", 0.6652, 0.8381, 0.9997], ["Si", 0.5021, 0.0061, 0.9986], ["Si", 0.6694, 0.3381, 0.9994], ["Si", 0.8345, 0.6692, 0.0005], ["Si", 0.8338, 0.1703, 0.9995], ["C", 0.1686, 0.6692, 0.0129], ["C", 0.3359, 0.0052, 0.0134], ["C", 0.1676, 0.1704, 0.013], ["C", 0.3351, 0.5053, 0.013], ["C", 0.4999, 0.8378, 0.0127], ["C", 0.502, 0.3377, 0.0135], ["C", 0.6675, 0.6709, 0.013], ["C", 0.8318, 0.0023, 0.0138], ["C", 0.6679, 0.1708, 0.0131], ["C", 0.8353, 0.5036, 0.0132], ["C", 0.001, 0.8355, 0.0139], ["C", 0.0016, 0.3384, 0.0125], ["Si", 0.167, 0.6668, 0.0533], ["Si", 0.3342, 0.001, 0.0536], ["Si", 0.1669, 0.1673, 0.0537], ["Si", 0.3336, 0.5011, 0.0535], ["Si", 0.4999, 0.8343, 0.0532], ["Si", 0.5004, 0.3339, 0.0537], ["Si", 0.6669, 0.6675, 0.0536], ["Si", 0.8324, 0.0001, 0.0538], ["Si", 0.6667, 0.1672, 0.0533], ["Si", 0.8338, 0.5004, 0.0535], ["Si", 1.0, 0.8333, 0.0539], ["Si", 0.0001, 0.3344, 0.0533], ["C", 0.1667, 0.5, 0.067], ["C", 0.3333, 0.8333, 0.067], ["C", 0.1667, 1.0, 0.067], ["C", 0.3333, 0.3333, 0.067], ["C", 0.5, 0.6667, 0.067], ["C", 0.5, 0.1667, 0.067], ["C", 0.6667, 0.5, 0.067], ["C", 0.8333, 0.8333, 0.067], ["C", 0.6667, 1.0, 0.067], ["C", 0.8333, 0.3333, 0.067], ["C", 0.0, 0.6667, 0.067], ["C", 0.0, 0.1667, 0.067], ["Si", 0.1667, 0.5, 0.1073], ["Si", 0.3333, 0.8333, 0.1073], ["Si", 0.1667, 1.0, 0.1073], ["Si", 0.3333, 0.3333, 0.1073], ["Si", 0.5, 0.6667, 0.1073], ["Si", 0.5, 0.1667, 0.1073], ["Si", 0.6667, 0.5, 0.1073], ["Si", 0.8333, 0.8333, 0.1073], ["Si", 0.6667, 1.0, 0.1073], ["Si", 0.8333, 0.3333, 0.1073], ["Si", 0.0, 0.6667, 0.1073], ["Si", 0.0, 0.1667, 0.1073], ["C", 0.1667, 0.6667, 0.1207], ["C", 0.3333, 0.0, 0.1207], ["C", 0.1667, 0.1667, 0.1207], ["C", 0.3333, 0.5, 0.1207], ["C", 0.5, 0.8333, 0.1207], ["C", 0.5, 0.3333, 0.1207], ["C", 0.6667, 0.6667, 0.1207], ["C", 0.8333, 0.0, 0.1207], ["C", 0.6667, 0.1667, 0.1207], ["C", 0.8333, 0.5, 0.1207], ["C", 0.0, 0.8333, 0.1207], ["C", 0.0, 0.3333, 0.1207], ["Si", 0.1667, 0.6667, 0.161], ["Si", 0.3333, 0.0, 0.161], ["Si", 0.1667, 0.1667, 0.161], ["Si", 0.3333, 0.5, 0.161], ["Si", 0.5, 0.8333, 0.161], ["Si", 0.5, 0.3333, 0.161], ["Si", 0.6667, 0.6667, 0.161], ["Si", 0.8333, 0.0, 0.161], ["Si", 0.6667, 0.1667, 0.161], ["Si", 0.8333, 0.5, 0.161], ["Si", 0.0, 0.8333, 0.161], ["Si", 0.0, 0.3333, 0.161], ["C", 1.0, 0.5, 0.1743], ["C", 0.1667, 0.8333, 0.1743], ["C", 0.0, 0.0, 0.1743], ["C", 0.1667, 0.3333, 0.1743], ["C", 0.3333, 0.6667, 0.1743], ["C", 0.3333, 0.1667, 0.1743], ["C", 0.5, 0.5, 0.1743], ["C", 0.6667, 0.8333, 0.1743], ["C", 0.5, 1.0, 0.1743], ["C", 0.6667, 0.3333, 0.1743], ["C", 0.8333, 0.6667, 0.1743], ["C", 0.8333, 0.1667, 0.1743], ["Si", 1.0, 0.5, 0.2146], ["Si", 0.1667, 0.8333, 0.2146], ["Si", 0.0, 0.0, 0.2146], ["Si", 0.1667, 0.3333, 0.2146], ["Si", 0.3333, 0.6667, 0.2146], ["Si", 0.3333, 0.1667, 0.2146], ["Si", 0.5, 0.5, 0.2146], ["Si", 0.6667, 0.8333, 0.2146], ["Si", 0.5, 1.0, 0.2146], ["Si", 0.6667, 0.3333, 0.2146], ["Si", 0.8333, 0.6667, 0.2146], ["Si", 0.8333, 0.1667, 0.2146], ["C", 0.1667, 0.6667, 0.2281], ["C", 0.3333, 0.0, 0.2281], ["C", 0.1667, 0.1667, 0.2281], ["C", 0.3333, 0.5, 0.2281], ["C", 0.5, 0.8333, 0.2281], ["C", 0.5, 0.3333, 0.2281], ["C", 0.6667, 0.6667, 0.2281], ["C", 0.8333, 0.0, 0.2281], ["C", 0.6667, 0.1667, 0.2281], ["C", 0.8333, 0.5, 0.2281], ["C", 0.0, 0.8333, 0.2281], ["C", 0.0, 0.3333, 0.2281], ["H", 0.1667, 0.6667, 0.2509], ["H", 0.3333, 0.0, 0.2509], ["H", 0.1667, 0.1667, 0.2509], ["H", 0.3333, 0.5, 0.2509], ["H", 0.5, 0.8333, 0.2509], ["H", 0.5, 0.3333, 0.2509], ["H", 0.6667, 0.6667, 0.2509], ["H", 0.8333, 0.0, 0.2509], ["H", 0.6667, 0.1667, 0.2509], ["H", 0.8333, 0.5, 0.2509], ["H", 0.0, 0.8333, 0.2509], ["H", 0.0, 0.3333, 0.2509], ["Ga", 0.4685, 0.1099, 0.7681], ["Y", 0.6369, 0.0882, 0.8331], ["O", 0.6909, 0.5865, 0.6723], ["N", 0.4317, 0.7227, 0.7856], ["O", 0.4998, 0.5196, 0.6206], ["N", 0.9938, 0.9986, 0.9641], ["O", 0.5071, 0.5141, 0.9652], ["N", 0.6167, 0.7959, 0.7272], ["O", 0.1828, 0.342, 0.9646], ["O", 0.0433, 0.8546, 0.9125], ["N", 0.6691, 0.344, 0.9632], ["Ga", 0.8283, 0.0085, 0.9468], ["O", 0.3265, 0.3883, 0.7189], ["Y", 0.6465, 0.4509, 0.7747], ["N", 0.439, 0.2334, 0.6727], ["N", 0.6604, 0.8389, 0.9615], ["Y", 0.113, 0.0429, 0.7601], ["O", 0.8272, 0.1574, 0.6186], ["O", 0.3191, 0.6737, 0.6187], ["O", 0.2961, 0.1084, 0.8423], ["O", 0.6211, 0.6196, 0.9112], ["O", 0.3123, 0.4775, 0.9014], ["Ga", 0.6006, 0.7625, 0.8122], ["O", 0.6888, 0.6832, 0.7879], ["O", 0.5028, 0.3806, 0.8615], ["Y", 0.9608, 0.4605, 0.8236], ["O", 0.5085, 0.2415, 0.9099], ["Ga", 0.6708, 0.6763, 0.9479], ["Y", 0.8349, 0.0071, 0.7043], ["N", 0.1913, 0.4846, 0.8233], ["Y", 0.5325, 0.587, 0.7045], ["Y", 0.7927, 0.7774, 0.6419], ["Ga", 0.3057, 0.6976, 0.8185], ["O", 0.9948, 0.4803, 0.6184], ["O", 0.9311, 0.9223, 0.6739], ["Y", 0.8962, 0.2719, 0.767], ["O", 0.2777, 0.9674, 0.7743], ["O", 0.9001, 0.9432, 0.7441], ["Ga", 0.7404, 0.7668, 0.7523], ["Y", 0.4313, 0.3999, 0.9235], ["N", 0.2996, 0.8888, 0.6698], ["N", 0.4982, 0.006, 0.9621], ["O", 0.0382, 0.8212, 0.8585], ["O", 0.1858, 0.1854, 0.9147], ["O", 0.0799, 0.2205, 0.7772], ["O", 0.0298, 0.9519, 0.8007], ["Ga", 0.4994, 0.8425, 0.7505], ["O", 0.0531, 0.7713, 0.726], ["O", 0.9768, 0.9839, 0.6176], ["N", 0.7619, 0.3702, 0.6822], ["O", 0.7203, 0.5912, 0.7348], ["Y", 0.18, 0.8961, 0.8202], ["N", 0.4081, 0.6416, 0.6717], ["Ga", 0.8889, 0.3742, 0.8895], ["Y", 0.6524, 0.8045, 0.8804], ["Y", 0.1199, 0.6853, 0.6402], ["Y", 0.1512, 0.7, 0.7583], ["O", 0.4859, 0.0173, 0.6196], ["N", 0.7581, 0.3124, 0.8587], ["Y", 0.8873, 0.3089, 0.6521], ["Y", 0.6406, 0.1788, 0.7092], ["O", 0.5086, 0.6525, 0.8458], ["O", 0.1129, 0.4751, 0.7525], ["O", 0.5514, 0.2093, 0.804], ["Ga", 0.1615, 0.1652, 0.9529], ["O", 0.1668, 0.8389, 0.966], ["Y", 0.8705, 0.5901, 0.7017], ["N", 0.8316, 0.511, 0.9041], ["O", 0.6765, 0.0389, 0.6785], ["N", 0.7231, 0.9326, 0.8344], ["N", 0.1495, 0.6459, 0.8906], ["N", 0.518, 0.2617, 0.7412], ["O", 0.1769, 0.8692, 0.616], ["O", 0.6037, 0.0522, 0.7576], ["O", 0.8496, 0.446, 0.7812], ["O", 0.4248, 0.385, 0.8013], ["Ga", 0.4466, 0.2685, 0.8274], ["O", 0.8765, 0.6681, 0.6181], ["Ga", 0.0114, 0.8365, 0.9499], ["Y", 0.5214, 0.8818, 0.6501], ["O", 0.8378, 0.1631, 0.9651], ["Ga", 0.0057, 0.1751, 0.8973], ["Ga", 0.0041, 0.6948, 0.8895], ["O", 0.3395, 0.6765, 0.9635], ["Ga", 0.6494, 0.3732, 0.8817], ["N", 0.492, 0.8416, 0.9035], ["Ga", 0.2876, 0.7031, 0.6917], ["Ga", 0.385, 0.2459, 0.7119], ["Ga", 0.3754, 0.0668, 0.6466], ["Ga", 0.3473, 0.5277, 0.6377], ["O", 0.9979, 0.5115, 0.9635], ["N", 0.8358, 0.67, 0.9626], ["N", 0.0855, 0.5619, 0.6841], ["Y", 0.1723, 0.5251, 0.9287], ["O", 0.861, 0.2246, 0.8124], ["O", 0.1885, 0.3509, 0.6218], ["Y", 0.2724, 0.4463, 0.7821], ["N", 0.985, 0.3188, 0.9122], ["Y", 0.9557, 0.0813, 0.8215], ["Y", 0.1116, 0.39, 0.709], ["Y", 0.1138, 0.1225, 0.6507], ["Ga", 0.8277, 0.4961, 0.9451], ["Ga", 0.2321, 0.9062, 0.7079], ["O", 0.6683, 0.3432, 0.6217], ["O", 0.0218, 0.2263, 0.6752], ["Ga", 0.6235, 0.3836, 0.6584], ["O", 0.2134, 0.0685, 0.7146], ["N", 0.3786, 0.8684, 0.8416], ["Y", 0.3253, 0.451, 0.8563], ["N", 0.3382, 0.8149, 0.7262], ["O", 0.3088, 0.1544, 0.62], ["O", 0.8716, 0.223, 0.7222], ["O", 0.8479, 0.9937, 0.908], ["O", 0.6524, 0.8388, 0.619], ["Ga", 0.488, 0.847, 0.943], ["Y", 0.1741, 0.0316, 0.8814], ["Ga", 0.5375, 0.1759, 0.9447], ["O", 0.074, 0.1563, 0.8626], ["O", 0.1169, 0.6806, 0.8043], ["O", 0.3401, 0.1854, 0.9646], ["Ga", 0.336, 0.7907, 0.8789]]}, "structure_after_r2scan": {"lattice_angstrom": [[9.228, 5.328, 0.0], [-9.228, 5.328, 0.0], [0.0, 0.0, 46.929]], "sites_fractional": [["Si", 0.9946, 0.493, 0.5837], ["Si", 0.1615, 0.8377, 0.5836], ["Si", 0.9907, 0.9957, 0.5837], ["Si", 0.1679, 0.3365, 0.5855], ["Si", 0.3317, 0.669, 0.583], ["Si", 0.328, 0.1623, 0.5866], ["Si", 0.4996, 0.5011, 0.5844], ["Si", 0.6648, 0.8343, 0.583], ["Si", 0.4977, 0.0037, 0.5835], ["Si", 0.6641, 0.3331, 0.5856], ["Si", 0.8375, 0.6635, 0.5828], ["Si", 0.8289, 0.1634, 0.5844], ["C", 0.1627, 0.6669, 0.5716], ["C", 0.331, 0.0012, 0.5707], ["C", 0.1639, 0.1663, 0.5727], ["C", 0.333, 0.5019, 0.5709], ["C", 0.4976, 0.8353, 0.5707], ["C", 0.4954, 0.3313, 0.5724], ["C", 0.6675, 0.6663, 0.571], ["C", 0.8289, 0.9992, 0.5698], ["C", 0.6645, 0.1678, 0.5709], ["C", 0.8307, 0.4951, 0.5701], ["C", 0.9973, 0.8339, 0.5694], ["C", 0.9996, 0.3302, 0.5709], ["Si", 0.1656, 0.6667, 0.5306], ["Si", 0.333, 0.0008, 0.5305], ["Si", 0.1664, 0.1668, 0.5312], ["Si", 0.3331, 0.5, 0.5305], ["Si", 0.4997, 0.834, 0.5302], ["Si", 0.4988, 0.3323, 0.5312], ["Si", 0.6671, 0.6666, 0.5305], ["Si", 0.8326, 0.9999, 0.5301], ["Si", 0.6664, 0.1672, 0.5307], ["Si", 0.8326, 0.4984, 0.5303], ["Si", 0.9995, 0.8335, 0.5299], ["Si", 1.0, 0.3324, 0.5306], ["C", 0.1667, 0.5, 0.517], ["C", 0.3333, 0.8333, 0.517], ["C", 0.1667, 1.0, 0.517], ["C", 0.3333, 0.3333, 0.517], ["C", 0.5, 0.6667, 0.517], ["C", 0.5, 0.1667, 0.517], ["C", 0.6667, 0.5, 0.517], ["C", 0.8333, 0.8333, 0.517], ["C", 0.6667, 1.0, 0.517], ["C", 0.8333, 0.3333, 0.517], ["C", 0.0, 0.6667, 0.517], ["C", 0.0, 0.1667, 0.517], ["Si", 0.1667, 0.5, 0.4766], ["Si", 0.3333, 0.8333, 0.4766], ["Si", 0.1667, 1.0, 0.4766], ["Si", 0.3333, 0.3333, 0.4766], ["Si", 0.5, 0.6667, 0.4766], ["Si", 0.5, 0.1667, 0.4766], ["Si", 0.6667, 0.5, 0.4766], ["Si", 0.8333, 0.8333, 0.4766], ["Si", 0.6667, 1.0, 0.4766], ["Si", 0.8333, 0.3333, 0.4766], ["Si", 0.0, 0.6667, 0.4766], ["Si", 0.0, 0.1667, 0.4766], ["C", 0.1667, 0.6667, 0.4632], ["C", 0.3333, 0.0, 0.4632], ["C", 0.1667, 0.1667, 0.4632], ["C", 0.3333, 0.5, 0.4632], ["C", 0.5, 0.8333, 0.4632], ["C", 0.5, 0.3333, 0.4632], ["C", 0.6667, 0.6667, 0.4632], ["C", 0.8333, 0.0, 0.4632], ["C", 0.6667, 0.1667, 0.4632], ["C", 0.8333, 0.5, 0.4632], ["C", 0.0, 0.8333, 0.4632], ["C", 0.0, 0.3333, 0.4632], ["Si", 0.1667, 0.6667, 0.423], ["Si", 0.3333, 0.0, 0.423], ["Si", 0.1667, 0.1667, 0.423], ["Si", 0.3333, 0.5, 0.423], ["Si", 0.5, 0.8333, 0.423], ["Si", 0.5, 0.3333, 0.423], ["Si", 0.6667, 0.6667, 0.423], ["Si", 0.8333, 0.0, 0.423], ["Si", 0.6667, 0.1667, 0.423], ["Si", 0.8333, 0.5, 0.423], ["Si", 0.0, 0.8333, 0.423], ["Si", 0.0, 0.3333, 0.423], ["C", 1.0, 0.5, 0.4097], ["C", 0.1667, 0.8333, 0.4097], ["C", 0.0, 0.0, 0.4097], ["C", 0.1667, 0.3333, 0.4097], ["C", 0.3333, 0.6667, 0.4097], ["C", 0.3333, 0.1667, 0.4097], ["C", 0.5, 0.5, 0.4097], ["C", 0.6667, 0.8333, 0.4097], ["C", 0.5, 1.0, 0.4097], ["C", 0.6667, 0.3333, 0.4097], ["C", 0.8333, 0.6667, 0.4097], ["C", 0.8333, 0.1667, 0.4097], ["Si", 1.0, 0.5, 0.3693], ["Si", 0.1667, 0.8333, 0.3693], ["Si", 0.0, 0.0, 0.3693], ["Si", 0.1667, 0.3333, 0.3693], ["Si", 0.3333, 0.6667, 0.3693], ["Si", 0.3333, 0.1667, 0.3693], ["Si", 0.5, 0.5, 0.3693], ["Si", 0.6667, 0.8333, 0.3693], ["Si", 0.5, 1.0, 0.3693], ["Si", 0.6667, 0.3333, 0.3693], ["Si", 0.8333, 0.6667, 0.3693], ["Si", 0.8333, 0.1667, 0.3693], ["C", 0.1667, 0.6667, 0.3559], ["C", 0.3333, 0.0, 0.3559], ["C", 0.1667, 0.1667, 0.3559], ["C", 0.3333, 0.5, 0.3559], ["C", 0.5, 0.8333, 0.3559], ["C", 0.5, 0.3333, 0.3559], ["C", 0.6667, 0.6667, 0.3559], ["C", 0.8333, 0.0, 0.3559], ["C", 0.6667, 0.1667, 0.3559], ["C", 0.8333, 0.5, 0.3559], ["C", 0.0, 0.8333, 0.3559], ["C", 0.0, 0.3333, 0.3559], ["H", 0.1667, 0.6667, 0.3331], ["H", 0.3333, 0.0, 0.3331], ["H", 0.1667, 0.1667, 0.3331], ["H", 0.3333, 0.5, 0.3331], ["H", 0.5, 0.8333, 0.3331], ["H", 0.5, 0.3333, 0.3331], ["H", 0.6667, 0.6667, 0.3331], ["H", 0.8333, 0.0, 0.3331], ["H", 0.6667, 0.1667, 0.3331], ["H", 0.8333, 0.5, 0.3331], ["H", 0.0, 0.8333, 0.3331], ["H", 0.0, 0.3333, 0.3331], ["Si", 0.0022, 0.5014, 0.9984], ["Si", 0.1705, 0.8354, 0.0004], ["Si", 0.9973, 0.9974, 0.0013], ["Si", 0.1686, 0.3351, 0.0003], ["Si", 0.3332, 0.6665, 0.9996], ["Si", 0.3376, 0.1697, 0.0004], ["Si", 0.5003, 0.5002, 0.0006], ["Si", 0.6649, 0.8336, 0.9996], ["Si", 0.5009, 0.0001, 0.9986], ["Si", 0.6678, 0.335, 0.999], ["Si", 0.8358, 0.6656, 0.0003], ["Si", 0.8325, 0.1662, 0.9991], ["C", 0.1676, 0.6665, 0.013], ["C", 0.3364, 0.0026, 0.0132], ["C", 0.167, 0.1664, 0.0132], ["C", 0.334, 0.5008, 0.0133], ["C", 0.4994, 0.8331, 0.0129], ["C", 0.502, 0.3351, 0.0135], ["C", 0.6682, 0.6677, 0.013], ["C", 0.8318, 0.9995, 0.0135], ["C", 0.667, 0.1678, 0.0127], ["C", 0.8352, 0.4997, 0.0129], ["C", 0.0008, 0.8328, 0.0138], ["C", 0.0008, 0.3341, 0.0123], ["Si", 0.1666, 0.6662, 0.0533], ["Si", 0.3343, 0.0007, 0.0535], ["Si", 0.1667, 0.1665, 0.0537], ["Si", 0.3333, 0.5002, 0.0536], ["Si", 0.4998, 0.8335, 0.0533], ["Si", 0.5005, 0.3334, 0.0537], ["Si", 0.6671, 0.667, 0.0535], ["Si", 0.8325, 0.9997, 0.0537], ["Si", 0.6665, 0.1668, 0.0531], ["Si", 0.8337, 0.4996, 0.0533], ["Si", 0.9999, 0.8329, 0.0538], ["Si", 0.9999, 0.3336, 0.0531], ["C", 0.1667, 0.5, 0.067], ["C", 0.3333, 0.8333, 0.067], ["C", 0.1667, 1.0, 0.067], ["C", 0.3333, 0.3333, 0.067], ["C", 0.5, 0.6667, 0.067], ["C", 0.5, 0.1667, 0.067], ["C", 0.6667, 0.5, 0.067], ["C", 0.8333, 0.8333, 0.067], ["C", 0.6667, 1.0, 0.067], ["C", 0.8333, 0.3333, 0.067], ["C", 0.0, 0.6667, 0.067], ["C", 0.0, 0.1667, 0.067], ["Si", 0.1667, 0.5, 0.1073], ["Si", 0.3333, 0.8333, 0.1073], ["Si", 0.1667, 1.0, 0.1073], ["Si", 0.3333, 0.3333, 0.1073], ["Si", 0.5, 0.6667, 0.1073], ["Si", 0.5, 0.1667, 0.1073], ["Si", 0.6667, 0.5, 0.1073], ["Si", 0.8333, 0.8333, 0.1073], ["Si", 0.6667, 1.0, 0.1073], ["Si", 0.8333, 0.3333, 0.1073], ["Si", 0.0, 0.6667, 0.1073], ["Si", 0.0, 0.1667, 0.1073], ["C", 0.1667, 0.6667, 0.1207], ["C", 0.3333, 0.0, 0.1207], ["C", 0.1667, 0.1667, 0.1207], ["C", 0.3333, 0.5, 0.1207], ["C", 0.5, 0.8333, 0.1207], ["C", 0.5, 0.3333, 0.1207], ["C", 0.6667, 0.6667, 0.1207], ["C", 0.8333, 0.0, 0.1207], ["C", 0.6667, 0.1667, 0.1207], ["C", 0.8333, 0.5, 0.1207], ["C", 0.0, 0.8333, 0.1207], ["C", 0.0, 0.3333, 0.1207], ["Si", 0.1667, 0.6667, 0.161], ["Si", 0.3333, 0.0, 0.161], ["Si", 0.1667, 0.1667, 0.161], ["Si", 0.3333, 0.5, 0.161], ["Si", 0.5, 0.8333, 0.161], ["Si", 0.5, 0.3333, 0.161], ["Si", 0.6667, 0.6667, 0.161], ["Si", 0.8333, 0.0, 0.161], ["Si", 0.6667, 0.1667, 0.161], ["Si", 0.8333, 0.5, 0.161], ["Si", 0.0, 0.8333, 0.161], ["Si", 0.0, 0.3333, 0.161], ["C", 1.0, 0.5, 0.1743], ["C", 0.1667, 0.8333, 0.1743], ["C", 0.0, 0.0, 0.1743], ["C", 0.1667, 0.3333, 0.1743], ["C", 0.3333, 0.6667, 0.1743], ["C", 0.3333, 0.1667, 0.1743], ["C", 0.5, 0.5, 0.1743], ["C", 0.6667, 0.8333, 0.1743], ["C", 0.5, 1.0, 0.1743], ["C", 0.6667, 0.3333, 0.1743], ["C", 0.8333, 0.6667, 0.1743], ["C", 0.8333, 0.1667, 0.1743], ["Si", 1.0, 0.5, 0.2146], ["Si", 0.1667, 0.8333, 0.2146], ["Si", 0.0, 0.0, 0.2146], ["Si", 0.1667, 0.3333, 0.2146], ["Si", 0.3333, 0.6667, 0.2146], ["Si", 0.3333, 0.1667, 0.2146], ["Si", 0.5, 0.5, 0.2146], ["Si", 0.6667, 0.8333, 0.2146], ["Si", 0.5, 1.0, 0.2146], ["Si", 0.6667, 0.3333, 0.2146], ["Si", 0.8333, 0.6667, 0.2146], ["Si", 0.8333, 0.1667, 0.2146], ["C", 0.1667, 0.6667, 0.2281], ["C", 0.3333, 0.0, 0.2281], ["C", 0.1667, 0.1667, 0.2281], ["C", 0.3333, 0.5, 0.2281], ["C", 0.5, 0.8333, 0.2281], ["C", 0.5, 0.3333, 0.2281], ["C", 0.6667, 0.6667, 0.2281], ["C", 0.8333, 0.0, 0.2281], ["C", 0.6667, 0.1667, 0.2281], ["C", 0.8333, 0.5, 0.2281], ["C", 0.0, 0.8333, 0.2281], ["C", 0.0, 0.3333, 0.2281], ["H", 0.1667, 0.6667, 0.2509], ["H", 0.3333, 0.0, 0.2509], ["H", 0.1667, 0.1667, 0.2509], ["H", 0.3333, 0.5, 0.2509], ["H", 0.5, 0.8333, 0.2509], ["H", 0.5, 0.3333, 0.2509], ["H", 0.6667, 0.6667, 0.2509], ["H", 0.8333, 0.0, 0.2509], ["H", 0.6667, 0.1667, 0.2509], ["H", 0.8333, 0.5, 0.2509], ["H", 0.0, 0.8333, 0.2509], ["H", 0.0, 0.3333, 0.2509], ["Ga", 0.499, 0.0725, 0.7681], ["Y", 0.6696, 0.0622, 0.8326], ["O", 0.6778, 0.5278, 0.6735], ["N", 0.4503, 0.6789, 0.7861], ["O", 0.5008, 0.5156, 0.6196], ["N", 0.9938, 0.9938, 0.9634], ["O", 0.5079, 0.5095, 0.9654], ["N", 0.6404, 0.7604, 0.7296], ["O", 0.1797, 0.3329, 0.9649], ["O", 0.0521, 0.8321, 0.9119], ["N", 0.6659, 0.3412, 0.962], ["Ga", 0.8282, 0.0024, 0.9463], ["O", 0.3529, 0.3457, 0.7186], ["Y", 0.6749, 0.413, 0.7742], ["N", 0.5048, 0.1988, 0.6762], ["N", 0.6614, 0.8312, 0.9615], ["Y", 0.1404, 0.0066, 0.76], ["O", 0.8253, 0.1582, 0.6186], ["O", 0.3318, 0.672, 0.6192], ["O", 0.306, 0.0776, 0.8404], ["O", 0.6355, 0.6027, 0.9121], ["O", 0.3349, 0.4456, 0.9029], ["Ga", 0.6181, 0.7195, 0.813], ["O", 0.7123, 0.6435, 0.789], ["O", 0.5252, 0.344, 0.8592], ["Y", 0.9848, 0.42, 0.8238], ["O", 0.5321, 0.2151, 0.9087], ["Ga", 0.6737, 0.6697, 0.9484], ["Y", 0.847, 0.9606, 0.7043], ["N", 0.2135, 0.4427, 0.8238], ["Y", 0.5482, 0.5501, 0.7066], ["Y", 0.7244, 0.7005, 0.6427], ["Ga", 0.325, 0.6552, 0.8186], ["O", 0.9964, 0.4813, 0.6186], ["O", 0.909, 0.819, 0.6755], ["Y", 0.9182, 0.2277, 0.767], ["O", 0.3057, 0.9344, 0.7743], ["O", 0.9303, 0.8969, 0.7419], ["Ga", 0.7653, 0.7324, 0.7538], ["Y", 0.4604, 0.3737, 0.9265], ["N", 0.3143, 0.8735, 0.6689], ["N", 0.4989, 0.9923, 0.9619], ["O", 0.0627, 0.801, 0.8583], ["O", 0.1928, 0.1552, 0.9142], ["O", 0.1018, 0.179, 0.7768], ["O", 0.0467, 0.9045, 0.7992], ["Ga", 0.5238, 0.8075, 0.7523], ["O", 0.0829, 0.7268, 0.7237], ["O", 0.969, 0.9794, 0.618], ["N", 0.8328, 0.3762, 0.6793], ["O", 0.7418, 0.5572, 0.7346], ["Y", 0.2023, 0.8588, 0.8199], ["N", 0.4716, 0.6453, 0.67], ["Ga", 0.9364, 0.3811, 0.8894], ["Y", 0.6472, 0.7715, 0.8814], ["Y", 0.1467, 0.673, 0.642], ["Y", 0.17, 0.651, 0.7576], ["O", 0.4928, 0.0066, 0.619], ["N", 0.7946, 0.2923, 0.8585], ["Y", 0.9645, 0.3029, 0.6494], ["Y", 0.6935, 0.179, 0.7059], ["O", 0.522, 0.6116, 0.8467], ["O", 0.14, 0.4325, 0.751], ["O", 0.5751, 0.1722, 0.8046], ["Ga", 0.1624, 0.1598, 0.9519], ["O", 0.1685, 0.8401, 0.9661], ["Y", 0.8879, 0.6003, 0.6988], ["N", 0.8406, 0.489, 0.9038], ["O", 0.6913, 0.0037, 0.6814], ["N", 0.7387, 0.8931, 0.8344], ["N", 0.1336, 0.592, 0.8876], ["N", 0.5557, 0.2246, 0.7409], ["O", 0.1548, 0.8475, 0.6183], ["O", 0.6334, 0.0102, 0.7629], ["O", 0.8754, 0.4041, 0.7807], ["O", 0.4502, 0.3434, 0.7978], ["Ga", 0.4655, 0.2311, 0.8258], ["O", 0.8509, 0.6546, 0.6171], ["Ga", 0.0125, 0.8317, 0.9491], ["Y", 0.5396, 0.8798, 0.6497], ["O", 0.8284, 0.154, 0.9645], ["Ga", 0.0113, 0.1439, 0.8963], ["Ga", 0.0079, 0.6712, 0.8891], ["O", 0.3356, 0.6645, 0.9644], ["Ga", 0.6739, 0.3423, 0.8804], ["N", 0.4743, 0.796, 0.9049], ["Ga", 0.3318, 0.6646, 0.6929], ["Ga", 0.4197, 0.207, 0.7121], ["Ga", 0.403, 0.0633, 0.6471], ["Ga", 0.3489, 0.5199, 0.6394], ["O", 0.0012, 0.5029, 0.9631], ["N", 0.8396, 0.6643, 0.9624], ["N", 0.1578, 0.5124, 0.6778], ["Y", 0.1927, 0.4981, 0.9288], ["O", 0.8871, 0.1832, 0.8127], ["O", 0.1837, 0.3585, 0.6213], ["Y", 0.2946, 0.4066, 0.7824], ["N", 0.0034, 0.292, 0.9127], ["Y", 0.9737, 0.0317, 0.8216], ["Y", 0.1358, 0.3299, 0.7087], ["Y", 0.0988, 0.0082, 0.6518], ["Ga", 0.8352, 0.4913, 0.9448], ["Ga", 0.2663, 0.8714, 0.7082], ["O", 0.6573, 0.3309, 0.62], ["O", 0.0446, 0.1524, 0.6761], ["Ga", 0.6698, 0.3569, 0.6584], ["O", 0.2458, 0.0327, 0.7154], ["N", 0.3911, 0.8244, 0.842], ["Y", 0.343, 0.4073, 0.8581], ["N", 0.3644, 0.7761, 0.7264], ["O", 0.312, 0.1403, 0.6225], ["O", 0.8998, 0.1806, 0.722], ["O", 0.841, 0.97, 0.9076], ["O", 0.6566, 0.8322, 0.618], ["Ga", 0.4844, 0.8284, 0.9439], ["Y", 0.1966, 0.0085, 0.8816], ["Ga", 0.5728, 0.1638, 0.9438], ["O", 0.0856, 0.1213, 0.8625], ["O", 0.1383, 0.641, 0.8037], ["O", 0.3399, 0.1864, 0.9649], ["Ga", 0.3277, 0.7415, 0.8781]]}, "definitions": "The barrier for holes is the channel's valence edge less the insulator's, and that for electrons is the insulator's conduction edge less the channel's. By our own rule, the glass's valence edge passes over one filled level for every 20 anions, which in oxides usually puts it 0.2 to 0.7 eV under the highest, and with nitrogen can put it further. Its conduction edge passes over up to as many empty levels that are spread over fewer than ten atoms.", "run_times": ["r²SCAN and HSE06 on the channel's crystal (8 atoms): 8 s on 16 vCPUs (Intel Xeon).", "melt, quench and vibrations of the glass with PET-MAD, 6 runs (115 atoms): 844 to 1,939 s each on 4 vCPUs (AMD EPYC, Intel Xeon).", "r²SCAN relaxation of the glass in the DFT code, 6 runs (115 atoms): 233 to 443 s each on 16 vCPUs (Intel Xeon).", "levels of the glass in the DFT code, once with HSE06 and twice with dielectric-dependent PBE0, 6 runs (115 atoms): 599 to 1,135 s each on 16 vCPUs (Intel Xeon).", "melt and quench of the insulator on the channel with PET-MAD, 10 runs (289 atoms): 1,073 to 1,561 s each on 16 vCPUs (AMD EPYC).", "r²SCAN relaxation of the stack in the DFT code, 10 runs (385 atoms): 336 to 670 s each on 16 vCPUs (Intel Xeon)."]}